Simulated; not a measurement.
{"formula": "TmPdGa", "space_group": "Pnma", "property": "plasma frequency and Fermi velocity", "method": {"name": "r²SCAN", "program": "Our DFT code and BoltzTraP2 26.3.1", "known_error": "In our tests on 28 metals, its plasma frequencies missed the measured ones by 13% in the median and were mostly too high, most of all in the magnets Fe and FeSn, at 1.7 and 2.6 times the measured."}, "notes": ["BoltzTraP2 interpolated the bands from 2700 irreducible k-points. The sums over the Fermi surface are at 300 K, without spin–orbit coupling. The plasma frequency is Drude's, unscreened. All electrons are taken to have one mean free path λ, which isn't calculated. Correlations that make electrons heavier are left out.", "The remaining notes are on the crystal's structure and ground state.", "Tm is calculated as trivalent, with its 4f electrons held in the core, so their moment and levels are left out. Its PAW file is pslibrary's, regenerated with an added f projector that was set by agreement with VASP."], "caution": "The crystal's structure or ground state is in some doubt; see the notes after the results.", "values": {"plasma_frequency_eV": 4.22, "rms_fermi_velocity_1e5_m_per_s": 5.06, "resistivity_times_mean_free_path_1e-16_ohm_m2": 14.7, "lowest_plasma_frequency_eV": 3.35, "highest_plasma_frequency_eV": 4.68, "resistivity_times_mean_free_path_along_best_axis_1e-16_ohm_m2": 11.9, "resistivity_times_mean_free_path_along_worst_axis_1e-16_ohm_m2": 23.7}, "structure": {"cell": {"a": 6.791, "b": 4.407, "c": 7.551}, "sites": [["Tm", "4c", 0.0151, 0.25, 0.2013], ["Pd", "4c", 0.2797, 0.25, 0.9051], ["Ga", "4c", 0.1799, 0.25, 0.5768]], "relaxed_in": "r²SCAN", "starting_structure": "a calculated one from the Materials Project"}, "ground_state": {"method": "r²SCAN", "program": "our DFT code", "energy_above_hull_meV_per_atom": 0, "magnetic_order_without_4f_moments": "none"}, "notes_on_the_results": {"notes": ["The plasma frequency is 4.68 eV along a, 4.51 along b and 3.35 along c, with a root mean square of 4.22. On their own k-mesh, these sums have 0.50 states per eV and atom at the Fermi level.", "The resistivity times λ is 11.9 × 10⁻¹⁶ Ω m² along a, 12.8 along b and 23.7 along c, with a harmonic mean of 14.7.", "The remaining notes are on the crystal's structure and ground state.", "Learned potentials relaxed some other structures of this formula and put them higher, and DFT didn't calculate them, so one may still be lower."]}, "run_times": {"this_property": ["Our DFT code, r²SCAN single point with band energies, 11 runs (12 atoms, 210 k-points): from 16 s (bands at 69 k-points) to 42 s (bands at 900 k-points) on 16 vCPUs (AMD EPYC), summing to 4.7 min.", "BoltzTraP2, band interpolation and Boltzmann transport, 5 runs (12 atoms): from 3 s (8 bands, 69 irreducible k-points) to 42 s (9 bands, 2,700 irreducible k-points) on 4 vCPUs (Intel Xeon), summing to 65 s.", "Together these used 80 vCPU-minutes."]}}